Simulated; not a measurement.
{"formula": "Ba4Nb3O10", "space_group": "I4/mmm", "property": "electron–phonon coupling and superconductivity", "method": {"name": "Harmonic phonons and their coupling to the electrons by linear response in r²SCAN, without spin–orbit coupling, and then the isotropic Eliashberg equations, with an assumed μ* of 0.13, the conventional value (arXiv:cond-mat/9604124), which we take at the phonons' root mean square energy", "program": "dft", "known_error": "In our tests on 39 superconductors it gave 0.3 to 5.5 times the measured transition temperature, and typically 1.3 times, on 20 its λ was typically 1.5 times the value inferred from experiment, and a few metals that hardly superconduct, or don't, got transitions of up to 12 K."}, "notes": ["The mesh of phonons stands for a supercell 12 Å wide. The electrons' smearing of 0.4 eV, with which the phonons were calculated, can hide a weak charge-density wave. For the sums over the Fermi surface, the phonons and their coupling were interpolated onto a much denser mesh.", "A transition temperature of zero means that none was found down to 0.1 K."], "caution": "Some of these results are doubtful; see the notes after them.", "values": {"electron_phonon_coupling_lambda": 0.23, "lambda_by_the_element_that_moves": {"Ba": 0.04, "Nb": 0.04, "O": 0.15}, "three_lowest_branches_share_of_lambda_percent": 6, "most_strongly_coupled_share_of_the_zone_that_gives_half_of_lambda_percent": 37, "superconducting_temperature_K": 0.0, "superconducting_temperature_at_other_mu_star_K": {"0.10": 0, "0.16": 0}, "superconducting_temperature_anisotropic_K": 0.0, "sommerfeld_coefficient_with_phonon_enhancement_mJ_per_K2_per_mol_of_formula_units": 12, "states_of_both_spins_at_fermi_level_per_eV_per_atom": 0.25, "plasma_energy_eV": 3.5, "root_mean_square_fermi_speed_1e6_m_per_s": 0.52, "coupling_weighted_logarithmic_mean_phonon_energy_meV": 33, "coupling_weighted_root_mean_square_phonon_energy_meV": 44, "lambda_times_mean_square_phonon_energy_meV2": 450, "phonon_energy_below_which_half_of_lambda_lies_meV": 42, "highest_phonon_energy_meV": 82}, "structure": {"cell": {"a": 4.107, "c": 29.717}, "sites": [["Ba", "4e", 0, 0, 0.2972], ["Ba", "4e", 0, 0, 0.432], ["Nb", "2a", 0, 0, 0], ["Nb", "4e", 0, 0, 0.1379], ["O", "4c", 0, 0.5, 0], ["O", "4e", 0, 0, 0.0696], ["O", "4e", 0, 0, 0.2067], ["O", "8g", 0, 0.5, 0.138]], "relaxed_in": "r²SCAN", "starting_structure": "a calculated one from the Alexandria database"}, "ground_state": {"method": "r²SCAN", "program": "dft", "energy_above_hull_meV_per_atom": 0, "magnetic_order": "none"}, "notes_on_the_results": {"notes": ["With an eighth of the points on the mesh for the Fermi surface, λ comes out within 1%. The full mesh's density of states is within 3% of the converged one. The phonons' own mesh wasn't refined. The phonons were calculated directly at none of the wavevectors that would double the primitive cell, so an instability there could be missed."]}, "run_times": {"this_property": ["r²SCAN single point, 2 runs (17 atoms): 7 s (49 k-points) and 30 s (400 k-points) on 4 vCPUs.", "r²SCAN relaxation (17 atoms, 243 k-points, 5 steps): 29 s on 4 vCPUs (Intel Xeon Platinum 8488C).", "r²SCAN relaxation (17 atoms, 400 k-points, 5 steps): 4 s on one H100 GPU.", "r²SCAN DFPT electron–phonon coupling with its ground state, Boltzmann resistivity and Eliashberg equations (17 atoms, 243 k-points, 9-point q-mesh, 4,608-point fine k- and q-mesh): 1.8 h on 60 vCPUs (Intel Xeon).", "Together these used 110 vCPU-hours and 4 s of an H100."]}}